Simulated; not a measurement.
{"formula": "BaRhAl4Si2", "space_group": "P4/mmm", "property": "optical response and colour of a metal", "method": {"name": "r²SCAN", "program": "dft", "known_error": "In our tests on 21 metals, its reflectance near 633 nm missed the measured one by 4 percentage points in the median, but by 19 to 28 in copper, TiN and AuAl₂, and in an earlier test by 38 in VN."}, "notes": ["The spectrum is that of independent particles, without local fields or spin–orbit coupling. The free electrons' damping isn't calculated, but taken as 0.1 eV. The transitions between bands are smeared by 0.1 eV, and their lifetimes, which would smooth peaks and dips, are left out.", "A reflectance is a flat surface's at normal incidence, and the colour is that of its mirror reflection in daylight. They and ε are means over polarisations. The film is free-standing and has that mean ε, and the sunlight is AM1.5G. The sphere is far smaller than the wavelength, and a value for a range is a mean over photon energy.", "The lowest plasmon is taken as the first energy at which ε₁ rises through zero with an ε₂ under 2, or under 5 if that zero is sharp. The strongest peak of energy loss can lie far higher. Over 8 eV ε₁ often grazes zero, so the plasmon can be many eV wide, and another zero could have counted. Its energy hasn't been tested against measurement."], "structure": {"cell": {"a": 4.29, "c": 8.29}, "sites": [["Ba", "1a", 0, 0, 0], ["Rh", "1b", 0, 0, 0.5], ["Al", "4i", 0, 0.5, 0.3366], ["Si", "2h", 0.5, 0.5, 0.1487]], "relaxed_in": "r²SCAN", "starting_structure": "a guess, made by putting other elements into another crystal's structure, and relaxing or resizing it with learned potentials"}, "values": {"unscreened_plasma_energy_of_free_electrons_eV": 3.53, "least_unscreened_plasma_energy_over_polarisations_eV": 3.12, "polarisation_of_plasmon_and_onset": "across c", "lowest_plasmon_eV": 14.65, "interband_onset_eV": null, "reflectance_percent": {"450 nm": 49, "550 nm": 50, "633 nm": 51, "650 nm": 50}, "permittivity_at_633_nm": {"ε1": 6.1, "ε2": 21}, "interband_ε2": {"0.5 eV": 49, "0.75 eV": 28, "1 eV": 23, "1.25 eV": 26, "1.5 eV": 22, "2 eV": 21, "3 eV": 16, "5 eV": 9.0}, "colour_CIELAB": {"L*": 77, "a*": -1, "b*": 1, "C*": 1}, "sunlight_absorbed_by_an_opaque_piece_percent": 46, "daylight_through_a_10_nm_film_percent": 22, "width_of_hyperbolic_range_eV": 0.0, "absorption_of_a_small_sphere_in_water_um2_per_um3": {"400 to 700 nm": 13, "700 to 1350 nm": 5.4}, "mean_interband_ε2_from_800_to_2500_nm": 28}, "ground_state": {"method": "r²SCAN", "program": "dft", "energy_above_hull_meV_per_atom": 2, "magnetic_order": "none"}, "notes_on_the_results": {"notes": ["The free electrons' plasma energy is 3.53 eV (3.7 across c and 3.1 along c). The plasmon is given for light polarised across c, where the crystal conducts best. That polarisation's ε₁ first rises through zero at 0.95 eV, but with an ε₂ of 26 that is too damped to count as a plasmon. The lowest zero that is sharp, or has little loss, is the plasmon at 14.65 eV.", "For light polarised across c, the ε₂ of the transitions between bands is already over 1 at 0.3 eV, the lowest energy that is looked at, so no onset is given. A clear window, in which it stays under 1 just above the plasmon, is looked for only where the plasmon lies under 5 eV.", "At 633 nm, depending on the polarisation, it reflects 49% across c and 54% along c, a contrast of 5 points.", "The absorption of a small sphere of it in water has no strong, clear peak between 0.5 and 5 eV, but rises to 58 μm² per μm³ by 5 eV. The sphere's plasmon needs ε₁ near −3.5 and a small ε₂.", "From 2.90 eV to 3.22 eV, ε₁ is negative for one polarisation and positive for another, and that is the widest of several such stretches. But to count as hyperbolic it has to be larger in size than ε₂ in both, and no such range is 0.05 eV wide. Within that stretch it comes nearest at 3.08 eV, where ε is 1.6 + 15i across c and −1.7 + 19i along c."]}, "run_times": {"this_property": ["r²SCAN single point with independent-particle optics (8 atoms, 384 k-points, 55 empty bands, k·p interpolation between the k-points): 4.3 min on 4 vCPUs (AMD EPYC)."]}}